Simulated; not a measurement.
{"formula": "LaMn3Si2", "space_group": "C2/m", "property": "Bader charges", "method": {"name": "r²SCAN, with Bader's analysis of the density", "program": "our DFT code", "known_error": "In our tests on over 100 crystals, our DFT code's and VASP's mean charges of an element differed by 0.01 e in the median, and by about 0.3 e at most, in perchlorates, where our DFT code's match a calculation with all the electrons."}, "notes": ["Sites are numbered by element in the order of the structure's list, and are given only where an element's atoms differ by 0.05 e or more.", "A Bader charge is not an oxidation state: in a salt it's usually smaller, and in an alloy it also counts how the atoms share the space.", "Our own script averages the atoms' charges, and gives any maximum of the density on a bond between two like atoms of a non-metal or metalloid to those atoms.", "Electrons between the atoms, as in an electride, count as an atom's unless the density has a maximum there.", "The remaining notes are on the crystal's structure and ground state.", "r²SCAN can give a metal moments that are too large, or that the real one lacks, and can choose the wrong order.", "r²SCAN's large moments on Mn made several metals' volumes over 5% too large in our tests."], "structure": {"cell": {"a": 15.463, "b": 4.052, "c": 7.628, "beta": 115}, "sites": [["La", "4i", 0.152, 0, 0.0656], ["Mn", "4i", 0.0369, 0, 0.372], ["Mn", "4i", 0.3176, 0, 0.548], ["Mn", "4i", 0.4127, 0, 0.3383], ["Si", "4i", 0.1906, 0, 0.6747], ["Si", "4i", 0.4792, 0, 0.8274]], "relaxed_in": "r²SCAN", "starting_structure": "a calculated one from the Alexandria database"}, "values": {"mean_charges_e": {"La": 1.45, "Mn": 0.29, "Si": -1.16}, "charges_of_unlike_sites_e": {"Mn1": 0.3, "Mn2": 0.35, "Mn3": 0.21, "Si1": -1.27, "Si2": -1.04}, "mean_basin_volumes_Å3": {"La": 22.5, "Mn": 14.1, "Si": 21.7}}, "ground_state": {"method": "r²SCAN", "program": "our DFT code", "energy_above_hull_meV_per_atom": 38, "magnetic_order": "antiferromagnetic"}, "run_times": {"this_property": ["Our DFT code, r²SCAN single point with Bader charges (12 atoms, 432 k-points, spin-polarised): 83 s on 16 vCPUs (AMD EPYC)."]}}